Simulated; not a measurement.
{"subject": "Segregation of Ti in place of Al to the Σ7 (321)[-111] symmetric tilt boundary of RuAl (CsCl type)", "series": ["Guests in place of Al at the Σ7 (321)[-111] symmetric tilt boundary of RuAl (CsCl type), in which the guest changes", "Ti in place of Al at the grain boundaries of RuAl (CsCl type), in which the boundary changes"], "method": "Plane-wave PAW r²SCAN, at a cutoff of 450 eV, with no spin–orbit coupling, zero-point energy or entropy. The periodic cell has 180 sites and one guest for every 1.00 nm² of the boundary, 9.4 Å from its images. Its size is fixed, and its second boundary, whose atoms are held, is 12.2 Å away. The learned potential PET-MAD proposed forms at the boundary from 52 starts. r²SCAN relaxed 7 of those forms, mostly the likeliest to be lowest. The perfect crystal, in a cell of 128 sites, was searched likewise. Throughout, the perfect crystal included, the guest replaces one Al atom. It may prefer another sort of site, which isn't compared here. A guest beside a vacancy wasn't tried, and a large one may lie lower there. Relaxations ran to 0.015 eV/Å, looser than the program's default, on 4 k-points with a Gaussian smearing of 0.25 eV. Each energy is a single point on 23 k-points, at a smearing of 0.15 eV, with a search for lower electronic states, extrapolated to no smearing. In those the program solves a few k-points and interpolates to the rest, which isn't its default, and the search's trials take a coarser mesh. The other cells' meshes are about as dense. The other methods are such single points on r²SCAN's lowest structures, scaled to their own volume of RuAl: PBEsol (360 eV, lengths × 0.9975) and RPBE (360 eV, lengths × 1.0131). Neighbours are an element's atoms up to 1.25 times as far as its nearest. A segregation energy is a form's energy less that of the guest's lowest form in the perfect crystal, so a negative one means that the boundary binds it. Whether the guest would dissolve or precipitate isn't tested.", "known_errors": "In our tests on 6 cases in conducting compounds, twice the area moved the lowest segregation energy by 0.03 eV on average (3% of the mean size, and at most 0.05 eV), and the change in the work of separation by 0.02 eV on average (2% of the mean size, and at most 0.03 eV). Harder searches on other potentials found a form over 0.05 eV lower, in the bulk or at the boundary, in 1 of 20 random cases, and on the faces in 1 of 20. The wider cells were of NiAl, RuAl and TiN, the searches were in those, ZrN and TaN, and neither had a silicide or an antisite.", "lab_check": "Too few measurements could be compared to pass or fail our segregation energies in conducting compounds. Against the only one, a loosely measured free energy in NiAl, r²SCAN bound the guest too strongly, by 438% of the measured size.", "clean_boundary": {"method": "r²SCAN", "crystal": "CsCl type", "sigma": 7, "disorientation_deg": 38.21, "energy_J_m2": 1.542, "excess_volume_A": 0.24, "work_of_separation_J_m2": 3.82, "roomiest_hole_radius_A": 1.94, "roomiest_hole_radius_in_the_bulk_A": 1.67, "repeat_in_coincidence_cells": 1, "found_by": "A search of 764 trials on interatomic potentials, ranked by the learned PET-MAD, varied the grains' slide, the boundary's number of atoms and its repeat, at the crystal's composition. r²SCAN relaxed the lowest candidates, and this is the lowest of those that ended soundly, or the simplest that ties with it."}, "in_the_perfect_crystal": [{"form": "in place of Al", "r²SCAN": {"site_without_the_guest": {"neighbours": "8 Ru at a mean 2.58 Å and 6 Al at a mean 2.98 Å", "Voronoi_volume_A3": 13.3}, "guest_to_neighbours_A": {"Ru": [2.61, 2.61, 2.61, 2.61, 2.61, 2.61, 2.61, 2.61], "Al": [2.98, 2.98, 2.98, 2.98, 2.98, 2.98]}, "guest_Voronoi_volume_A3": 13.5, "largest_move_of_the_host_A": 0.02, "guest_Bader_charge_e": 1.5}}], "at_the_boundary": [{"form": "in place of Al, 2.9 Å from the plane", "such_places_per_nm2": 3.0, "r²SCAN": {"site_without_the_guest": {"neighbours": "8 Ru at a mean 2.61 Å and 6 Al at a mean 3.00 Å", "Voronoi_volume_A3": 13.6}, "guest_to_neighbours_A": {"Ru": [2.53, 2.58, 2.59, 2.6, 2.61, 2.62, 2.63, 2.94], "Al": [2.86, 2.92, 2.97, 3.03, 3.03, 3.17]}, "guest_Voronoi_volume_A3": 13.9, "largest_move_of_the_host_A": 0.04, "guest_Bader_charge_e": 1.49, "segregation_energy_eV": 0.03}}, {"form": "in place of Al, 0.3 Å from the plane (the roomiest site)", "such_places_per_nm2": 3.0, "r²SCAN": {"site_without_the_guest": {"neighbours": "8 Ru at a mean 2.71 Å and 6 Al at a mean 3.19 Å", "Voronoi_volume_A3": 15.3}, "guest_to_neighbours_A": {"Ru": [2.57, 2.58, 2.59, 2.6, 2.64, 2.81, 2.86, 3.1], "Al": [3.0, 3.02, 3.05, 3.24, 3.3, 3.48, 3.74]}, "guest_Voronoi_volume_A3": 15.5, "largest_move_of_the_host_A": 0.04, "guest_Bader_charge_e": 1.47, "segregation_energy_eV": 0.04}}, {"form": "in place of Al, 2.8 Å from the plane", "such_places_per_nm2": 3.0, "r²SCAN": {"site_without_the_guest": {"neighbours": "8 Ru at a mean 2.65 Å and 5 Al at a mean 2.95 Å", "Voronoi_volume_A3": 14.1}, "guest_to_neighbours_A": {"Ru": [2.56, 2.57, 2.6, 2.61, 2.62, 2.63, 2.64, 3.09], "Al": [2.84, 2.9, 2.98, 3.01, 3.06, 3.4]}, "guest_Voronoi_volume_A3": 14.3, "largest_move_of_the_host_A": 0.14, "guest_Bader_charge_e": 1.48, "segregation_energy_eV": 0.07}}, {"form": "in place of Al, 1.5 Å from the plane", "such_places_per_nm2": 3.0, "r²SCAN": {"site_without_the_guest": {"neighbours": "7 Ru at a mean 2.58 Å and 6 Al at a mean 2.93 Å", "Voronoi_volume_A3": 13.6}, "guest_to_neighbours_A": {"Ru": [2.49, 2.54, 2.57, 2.58, 2.63, 2.64, 2.72], "Al": [2.82, 2.9, 2.9, 2.92, 2.99, 3.11]}, "guest_Voronoi_volume_A3": 13.9, "largest_move_of_the_host_A": 0.04, "guest_Bader_charge_e": 1.44, "segregation_energy_eV": 0.1}}, {"form": "in place of Al, 2.3 Å from the plane", "such_places_per_nm2": 3.0, "r²SCAN": {"site_without_the_guest": {"neighbours": "8 Ru at a mean 2.61 Å and 6 Al at a mean 2.98 Å", "Voronoi_volume_A3": 13.4}, "guest_to_neighbours_A": {"Ru": [2.52, 2.53, 2.56, 2.57, 2.59, 2.62, 2.69, 2.98], "Al": [2.85, 2.87, 2.92, 2.94, 3.07, 3.21]}, "guest_Voronoi_volume_A3": 13.7, "largest_move_of_the_host_A": 0.06, "guest_Bader_charge_e": 1.46, "segregation_energy_eV": 0.15}}, {"form": "in place of Al, 1.3 Å from the plane", "such_places_per_nm2": 3.0, "r²SCAN": {"site_without_the_guest": {"neighbours": "7 Ru at a mean 2.57 Å and 6 Al at a mean 2.98 Å", "Voronoi_volume_A3": 13.7}, "guest_to_neighbours_A": {"Ru": [2.5, 2.54, 2.56, 2.59, 2.62, 2.65, 2.71], "Al": [2.81, 2.9, 2.92, 2.94, 3.03, 3.12]}, "guest_Voronoi_volume_A3": 13.9, "largest_move_of_the_host_A": 0.23, "guest_Bader_charge_e": 1.43, "segregation_energy_eV": 0.22}}, {"form": "in place of Al, on the plane (the tightest site)", "such_places_per_nm2": 3.0, "r²SCAN": {"site_without_the_guest": {"neighbours": "7 Ru at a mean 2.50 Å and 5 Al at a mean 2.90 Å", "Voronoi_volume_A3": 12.8}, "guest_to_neighbours_A": {"Ru": [2.43, 2.44, 2.5, 2.53, 2.57, 2.61, 2.61], "Al": [2.79, 2.86, 2.88, 2.94, 2.96]}, "guest_Voronoi_volume_A3": 13.0, "largest_move_of_the_host_A": 0.13, "guest_Bader_charge_e": 1.36, "segregation_energy_eV": 0.34}}], "lowest_form": {"segregation_energy_eV": {"r²SCAN": 0.03, "PBEsol": 0.05, "RPBE": 0.04}, "agreement": "In r²SCAN, PBEsol and RPBE the value is within 0.05 eV of zero."}, "cohesion": {"method": "The cell is parted at the weakest cut that was found for the clean boundary (others may be as weak) by 13 Å of vacuum, with a dipole correction, and relaxed. The change in the work of separation is the guest's energy on the faces less that in its lowest form at the boundary (Rice and Wang's measure), so a positive one strengthens it and a negative one embrittles it. This is ideal brittle parting, with no plasticity, and it matters only as far as the guest gathers there. r²SCAN relaxed 3 of the potential's forms on the faces.", "lab_check": "Too few measurements could be compared to pass or fail our changes to cohesion in conducting compounds. r²SCAN had the right sign for 0 of 2 guests that mechanical tests find to strengthen NiAl's boundaries, or for 2 of 2 with the guest left where the cut finds it. No other compound was checked.", "doubts": ["Some of these results are doubtful; see the notes after them."], "with_the_guest_in_its_lowest_form_on_or_just_under_either_face": {"form": "in place of Al, 3.1 Å beneath the outermost plane of a face that ends in Al and Ru", "r²SCAN": {"site_without_the_guest": {"neighbours": "8 Ru at a mean 2.59 Å and 6 Al at a mean 2.96 Å", "Voronoi_volume_A3": 13.3}, "guest_to_neighbours_A": {"Ru": [2.6, 2.6, 2.61, 2.61, 2.61, 2.61, 2.62, 2.67], "Al": [2.92, 2.92, 2.96, 2.98, 2.98, 3.03]}, "guest_Voronoi_volume_A3": 13.6, "largest_move_of_the_host_A": 0.05, "guest_Bader_charge_e": 1.5, "change_in_work_function_eV": 0.0, "segregation_energy_eV": -0.02}, "change_in_work_of_separation_eV_per_guest": {"r²SCAN": -0.05, "PBEsol": -0.09, "RPBE": -0.08}, "at_this_coverage": {"r²SCAN": {"J_m2": -0.01, "percent_of_the_clean_work": -0.2}}, "agreement": "In PBEsol and RPBE it lowers the work of separation of the boundary. In r²SCAN the value is within 0.05 eV of zero. They span 0.04 eV, or 44% of the largest."}, "with_the_guest_left_where_that_cut_finds_it": "the same form", "notes_on_the_results": {"doubts": ["In r²SCAN, on the faces, the cell without the guest is magnetic, which may be an artefact."]}}, "structure": {"about": "The lowest form at the boundary, relaxed in r²SCAN, in Å, from the guest outwards. The boundary is normal to z.", "cell": [[8.611, -6.444, 0.0], [6.889, 6.444, 0.0], [0.0, 0.0, 24.395]], "atoms": "Ti 0.00 0.00 0.00; Ru -0.81 -1.81 1.57; Ru -0.96 2.28 0.75; Ru -2.59 -0.01 0.05; Ru 0.82 1.83 -1.67; Ru -0.88 -0.48 -2.41; Ru 0.84 -2.34 -0.83; Ru 2.63 0.00 0.05; Al 1.61 2.27 0.68; Al 1.75 -1.80 1.50; Ru 0.82 0.40 2.79; Al 1.72 -0.47 -2.37; Al -1.78 1.80 -1.66; Al -1.75 -2.33 -0.83; Al -1.76 0.35 2.61; Al 0.02 2.80 2.91; Al -3.43 -1.81 1.50; Al 3.39 1.82 -1.67; Al -0.03 4.12 -0.83; Al -3.45 -0.48 -2.38; Al 3.42 -2.34 -0.83; Al -0.12 -4.20 0.67; Al -0.04 -2.79 -3.22; Al -3.57 2.26 0.67; Al -0.08 1.35 -4.07; Al 3.41 0.36 2.67; Ru -0.92 -1.65 4.18; Ru 2.57 2.75 2.96; Ru -2.59 2.75 2.95; Ru 0.85 -3.69 2.95; Ru 4.21 2.24 0.75; Al 1.64 -1.61 4.26; Ru 4.29 -0.48 -2.38; Ru 2.48 -4.19 0.75; Ru 0.85 -0.92 -4.77; Ru -2.61 4.12 -0.83; Ru -0.90 3.66 -3.21; Ru 4.35 -1.78 1.55; Ru 2.54 -2.78 -3.22; Ru 2.51 1.36 -4.05; Ru -4.33 -2.32 -0.83; Al -1.71 -3.66 2.91; Ru 0.90 4.66 1.56; Ru -2.62 -2.78 -3.22; Ru -4.36 1.80 -1.66; Ru -0.91 -4.64 -1.66; Ru -2.65 1.36 -4.05; Al -5.14 0.00 0.02; Al -1.73 -0.94 -4.77; Ru -4.34 0.39 2.78; Al 1.69 3.67 -3.23; Al -1.71 4.66 1.50; Al 1.67 -4.64 -1.67; Al 5.22 0.00 0.02; Ru -1.08 2.43 5.05; Al -0.01 0.16 5.74; Al -3.53 -1.61 4.27; Al 3.47 -3.65 2.90; Al 1.47 2.44 5.16; Al 3.45 -0.93 -4.75; Al -3.49 3.66 -3.22; Ru 4.25 -1.65 4.17; Ru -2.59 0.19 5.68; Ru 2.58 0.19 5.68; Ru 0.81 4.80 4.18; Ru -4.31 -0.92 -4.78; Ru 0.80 3.20 -5.61; Ru -6.04 -0.48 -2.39; Al -0.25 -4.00 5.16; Ru -0.92 -3.25 -5.61; Ru 0.80 -5.09 -4.05; Ru 5.99 0.39 2.79; Al 5.08 1.35 -4.07; Ru -1.00 0.86 -6.53; Al -1.77 3.19 -5.59; Al 1.67 -3.25 -5.60; Al -1.80 4.83 4.27; Al 1.58 0.89 -6.47; Al -5.25 1.35 -4.07; Al -3.70 2.44 5.15; Ru 2.36 -4.01 5.05; Ru 4.08 2.43 5.06; Ru 0.77 -2.15 6.59; Al 0.10 -1.39 -7.05; Al -1.83 -2.15 6.61; Al 0.00 5.51 -4.75; Al 3.40 3.19 -5.60; Al 6.89 -0.47 -2.38; Al -6.92 0.36 2.65; Al -3.58 0.89 -6.47; Al 3.34 -2.14 6.60; Al 5.16 0.15 5.73; Ru -2.52 -1.39 -7.16; Ru -7.72 -0.01 0.04; Ru 0.72 1.97 7.43; Al -5.18 0.16 5.73; Ru 6.02 -0.92 -4.77; Ru 4.25 -3.25 -5.61; Ru 2.66 -1.39 -7.16; Ru 4.16 0.86 -6.53; Al -0.10 4.30 6.60; Al -1.87 1.98 7.46; Ru -0.95 -0.31 8.15; Ru -4.40 -2.15 6.60; Al 1.65 -0.30 8.13; Ru -2.67 4.30 6.60; Al -0.07 2.66 -7.94; Al 3.29 1.98 7.46; Ru 0.86 -6.26 5.68; Al -0.14 -5.55 -6.47; Ru -1.01 -4.47 7.43; Al -5.06 -1.39 -7.05; Ru -0.79 5.05 -7.16; Ru 2.49 2.70 -8.03; Al 1.57 -4.46 7.46; Al -3.51 -0.30 8.13; Ru -2.68 2.70 -8.03; Ru -4.45 1.97 7.43; Ru 0.77 -3.75 -8.03; Al 5.27 -1.39 -7.05; Al -1.79 -3.79 -7.94; Ru -6.17 0.86 -6.53; Ru 4.22 -0.31 8.15; Al -0.11 -2.61 8.98; Al 3.38 -3.79 -7.94; Ru -1.01 -1.70 -9.25; Ru 0.76 0.66 -9.42; Al 1.54 -1.74 -9.30; Ru 2.47 -2.61 8.98; Ru -2.69 -2.61 8.99; Al -1.83 0.69 -9.54; Ru -0.97 3.84 8.98; Al 1.61 3.83 8.98; Al -0.15 1.52 9.83; Al -3.62 -1.74 -9.30; Al 3.34 0.69 -9.54; Ru -6.11 -0.31 8.15; Ru 2.44 1.53 9.82; Ru 4.16 -1.70 -9.25; Ru -2.72 1.53 9.82; Al -3.55 3.83 8.98; Ru 0.72 4.75 -9.25; Ru -4.41 0.66 -9.42; Al -1.90 4.70 -9.30; Ru 0.77 -0.75 10.54; Al 6.82 -0.30 8.13; Al -1.81 -0.77 10.54; Ru 0.72 -4.92 9.82; Al -0.17 2.85 -10.71; Al 3.36 -0.77 10.53; Al 5.02 1.52 9.83; Ru 5.93 0.66 -9.42; Ru 0.67 -3.61 -10.64; Ru 2.39 2.84 -10.64; Al -5.32 1.52 9.83; Ru -2.78 2.84 -10.64; Ru -4.40 -0.75 10.54; Al -1.89 -3.59 -10.71; Al -0.03 -1.20 -11.53; Al 3.28 -3.59 -10.71; Ru 2.53 -1.19 -11.45; Ru -2.63 -1.19 -11.45; Ru -0.98 -3.07 11.37; Al -6.99 0.69 -9.54; Al 1.61 -3.05 11.37; Ru 0.74 3.37 11.37; Al -0.09 5.68 10.54; Al -1.84 3.39 11.37; Ru 5.93 -0.75 10.54; Ru -1.05 1.06 -12.15; Al -3.56 -3.05 11.37; Al 1.52 1.04 -12.17; Ru 4.18 -3.07 11.37; Ru -0.91 5.25 -11.45; Al 5.13 -1.20 -11.53; Al -5.20 -1.20 -11.53; Al -3.65 1.04 -12.17; Ru 4.12 1.06 -12.15; Al -0.20 -5.40 -12.17; Ru -6.22 1.06 -12.15"}, "run_times": ["relaxations with the learned potential PET-MAD, which propose the guest's sites, 3 runs (128 to 180 atoms): 53 to 153 s each on 16 vCPUs (AMD EPYC, Intel Xeon).", "r²SCAN relaxation, 11 runs (128 to 180 atoms): 93 to 791 s each on 8 vCPUs (AMD EPYC, Intel Xeon).", "r²SCAN single point, with a search for lower electronic states, in the DFT code, 9 runs (128 to 180 atoms): 162 to 2,008 s each on 16 vCPUs (AMD EPYC, Intel Xeon).", "r²SCAN single point, with a search for lower electronic states, in the DFT code, 2 runs (128 to 180 atoms): 29 to 51 s each on one H200.", "PBEsol stresses of the perfect crystal, for its lattice, in the DFT code (2 atoms): 5 s on 16 vCPUs (AMD EPYC).", "PBEsol single point, with a search for lower electronic states, in the DFT code, 2 runs (128 to 180 atoms): 149 to 291 s each on 16 vCPUs (AMD EPYC).", "PBEsol single point, with a search for lower electronic states, in the DFT code, 3 runs (128 to 180 atoms): 17 to 27 s each on one H200.", "RPBE stresses of the perfect crystal, for its lattice, in the DFT code (2 atoms): 5 s on 16 vCPUs (AMD EPYC).", "RPBE single point, with a search for lower electronic states, in the DFT code, 3 runs (128 to 180 atoms): 19 to 36 s each on one H200.", "RPBE single point, with a search for lower electronic states, in the DFT code, 2 runs (128 to 180 atoms): 21 to 37 s each on one H100.", "RPBE single point, with a search for lower electronic states, in the DFT code (180 atoms): 535 s on 16 vCPUs (AMD EPYC 9755).", "r²SCAN relaxation (180 atoms): 804 s on 16 vCPUs (AMD EPYC).", "r²SCAN relaxation, 4 runs (180 atoms): 22 to 46 s each on one H100.", "r²SCAN single point, with a search for lower electronic states, in the DFT code, 2 runs (180 atoms): 46 to 53 s each on one H100.", "PBEsol single point, with a search for lower electronic states, in the DFT code (180 atoms): 29 s on one H100."]}